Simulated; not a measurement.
{"property": "XPS core-level shifts at a defect", "host": "zinc-blende GaAs", "formula": "GaAs", "space_group": "F-43m", "defect": "C on a site of As next to an interstitial Li", "symbol": "C_As–Li_i(0)", "charge": 0, "series": ["Core-level shifts of C in zinc-blende GaAs", "Core-level shifts of Li in zinc-blende GaAs", "Core-level shifts of the host's atoms around a guest on a site of As next to an interstitial Li in zinc-blende GaAs"], "method": "Every value is calculated by DFT, and not measured, in the plane-wave PAW program VASP 6.6.1. The cell has 216 sites, on a lattice from r²SCAN in our DFT code, with one mean-value k-point, a cutoff of 410 eV, a finer grid for the density than usual and the PAW files As_GW, C, Ga_GW and Li_GW. The Ga that gets a hole has Ga_d_GW instead, whose d shell is in the valence, both with the hole and without, but not in the relaxation or the table of atoms. The start is the lowest state of this charge in an earlier search of many sites, shapes and spins, in r²SCAN and HSE06. Its relaxation is in the meta-GGA r²SCAN, as a closed shell. That state's bonds, charges and core levels are used to choose at most three atoms, within 5.5 Å of the defect. On that structure, r²SCAN, the screened hybrid HSE06 and the GGA PBEsol give each one's binding energy as the difference of two total energies (ΔSCF), without and with a whole core hole. Its electron leaves the cell, the valence electrons relax, and the atoms and the other core electrons are held. The hole has no spin, and there is no spin–orbit coupling. Such an energy holds a constant of the PAW file, so only its shift is given, from a reference in the same supercell. Our own code aligns each cell with the perfect one by its far atoms' core levels, and takes out the potential of a charged defect's images, as Kumagai and Oba's point charges (Phys. Rev. B 89, 195205) in the crystal's calculated static permittivity. Bader charges are from critic2, with the smooth valence density summed in the whole density's basins, so they can differ from all-electron ones. The warm-ups start from neutral atoms' density, which in a charged cell draws a harmless warning from VASP's mixer (BRMIX).", "definitions": "A positive shift is to a higher binding energy. It's that between two peaks of one sample, with one Fermi level, in the limit of few defects. A defect that moves the Fermi level also moves all the peaks together, which isn't counted. A charged defect's own potential is counted, with no screening by free carriers or by a nearby defect of the other sign. The initial-state part is from the Kohn–Sham core level in the ground state, and the screening part is the rest, which is negative where the electrons screen the hole better than at the reference. The final state is the one that an SCF with a closed shell reached, and there are no satellites, widths or intensities. Few atoms lie beside a dilute defect, so a shift doesn't show that its peak could be seen. A small v is a vacancy.", "lab_check": "This method missed its lab check, whose mark was a mean miss of 25%. On 36 shifts of a host's atom with one or two known bonds changed, r²SCAN's mean miss was 0.63 eV, or 56% of the measured shifts' mean size (59% in HSE06 and 52% in PBEsol). Of the 34 that were measured at 0.3 eV or more, it gave 33 the right sign and 1 almost no shift, but it gave the smaller shift of Si–H in silicon the wrong sign. All are lines of O, C, Si, Ge or As, so no metal's line was checked, and none was measured at a lone defect in a bulk crystal. They are of the same bond at a surface, at an interface or in a film, where its strain, screening and charge differ. Our shift was too large in 13 of the 14 where our defect was charged (mostly O–H), and too small in 15 of the 22 where it was neutral. On 6 shifts between two forms of a guest, mostly in heavily doped or implanted samples, r²SCAN's mean miss was 2.55 eV (89%), with every sign right. Most of that miss is from two shifts in SiO₂ between forms of opposite charge, which it made about 2.5 times too large.", "known_error": "In our tests in r²SCAN, a cell about twice as large moved 35 shifts at 16 charged defects by a mean 0.02 eV (1.5% of their mean size) and at most 0.08, and 12 shifts at 6 neutral ones by a mean 0.04 eV (6%) and at most 0.15, at a deep defect in silicon. A cutoff of 600 eV with harder PAW files for the light elements moved 20 shifts by a mean 0.01 eV (0.7%). Like atoms' core levels in the perfect cells differ by up to 0.04 eV, and mostly by under 0.01, so a shift of under 0.1 eV means little. Searching 61 defects again, with three times the random moves, found a lower state at 7 of their 183 stable charges (4%).", "notes": ["With one k-point, atoms that should be alike beside a deep defect in silicon can differ in their places and shifts, and the most shifted of them is the one given. This host's narrow gap probably gives it the same error."], "lines": [{"line": "C 1s", "atom": "C1", "which": "the defect's own C", "neighbours_in_r²SCAN": "4 Ga at 2.08 to 2.10 Å and 1 Li at 2.21 Å", "Bader_charge_in_r²SCAN_e": -1.34, "against": "the line of C_As(-1) in the same crystal", "shift_eV": {"r²SCAN": 0.48, "HSE06": 0.5, "PBEsol": 0.44}, "agreement_between_methods": "The three methods agree on the sign. They span 0.06 eV, or 13% of their mean size.", "parts_in_r²SCAN_eV": {"initial_state": 0.52, "screening": -0.04}, "alignment_and_images_included_in_r²SCAN_eV": 0.18, "reference_sites_in_r²SCAN": [{"neighbours": "4 Ga at 2.05 Å", "Bader_charge_e": -1.24}]}, {"line": "Li 1s", "atom": "Li2", "which": "the defect's own Li", "neighbours_in_r²SCAN": "1 C at 2.21 Å, 3 As at 2.49 Å and 6 Ga at 2.62 to 2.95 Å", "Bader_charge_in_r²SCAN_e": 0.83, "against": "the line of Li_Ga(-2) in the same crystal", "note": "With the hole in the reference the far atoms feel only part of the charge that they do of a hole in the perfect crystal (70% in PBEsol). So some charge may have fallen towards that hole, or another final state may lie close by, and this shift is less sure.", "shift_eV": {"r²SCAN": 2.58, "HSE06": 2.63, "PBEsol": 2.33}, "agreement_between_methods": "The three methods agree on the sign. They span 0.30 eV, or 12% of their mean size.", "parts_in_r²SCAN_eV": {"initial_state": 2.46, "screening": 0.12}, "alignment_and_images_included_in_r²SCAN_eV": 0.35, "reference_sites_in_r²SCAN": [{"neighbours": "4 As at 2.42 Å", "Bader_charge_e": 0.81}]}, {"line": "Ga 2p", "atom": "Ga6", "which": "the Ga whose bonds the defect changes most, or one of several such, which is on or near a site of its own, 2.1 Å from the nearest part of the defect", "neighbours_in_r²SCAN": "1 C at 2.10 Å, 3 As at 2.48 to 2.59 Å and 1 Li at 2.62 Å", "Bader_charge_in_r²SCAN_e": 0.76, "against": "the line of Ga in the perfect crystal", "shift_eV": {"r²SCAN": 0.03, "HSE06": 0.04, "PBEsol": 0.03}, "agreement_between_methods": "The three methods agree that it's within 0.1 eV of zero. They span 0.01 eV.", "parts_in_r²SCAN_eV": {"initial_state": -0.01, "screening": 0.04}, "alignment_and_images_included_in_r²SCAN_eV": -0.03, "reference_sites_in_r²SCAN": [{"neighbours": "4 As at 2.45 Å", "Bader_charge_e": 0.67}]}], "structure_in_r²SCAN": {"shape": "One C lies on a 4-fold site of As, with 4 Ga at 2.08 to 2.10 Å and 1 Li at 2.21 Å. One Li lies between the sites, with 1 C at 2.21 Å, 3 As at 2.49 Å and 6 Ga at 2.62 to 2.95 Å. Those two atoms are 2.21 Å apart.", "largest_force_eV_per_Å": 0.02, "triplet_above_the_closed_shell_at_this_structure_and_k_point_eV": 1.52, "nearest_and_most_shifted_atoms": {"columns": "atom, x, y and z (Å from the defect's middle), Bader charge (e), and initial-state shift (eV; As 3d, C 1s, Ga 2p and Li 1s) from its own site in the perfect crystal, or for one of the defect's own atoms from its reference. The initial-state shifts of Ga are rough here, with the d shell frozen, which has moved them by up to 0.6 eV, or more than their size", "rows": ["C1 0.637 -0.636 0.637 -1.34 +0.52", "Li2 -0.636 0.637 -0.637 +0.83 +2.46", "Ga3 1.839 -1.839 1.839 +0.81 +0.09", "Ga4 1.977 0.504 -0.503 +0.76 +0.07", "Ga5 -0.503 0.504 1.978 +0.76 +0.07", "Ga6 -0.503 -1.977 -0.503 +0.76 +0.07", "As7 -2.111 -0.728 -2.111 -0.82 +0.05", "As8 0.729 2.112 -2.111 -0.82 +0.05", "As9 -2.111 2.112 0.729 -0.82 +0.05", "Ga10 -3.579 0.742 -0.742 +0.63 +0.06", "Ga11 -0.742 0.742 -3.579 +0.63 +0.06", "Ga12 -0.742 3.580 -0.742 +0.63 +0.06", "As13 -2.101 -3.464 0.679 -0.67 -0.03", "As14 0.679 -3.465 -2.101 -0.67 -0.03", "As15 3.465 -0.678 -2.101 -0.67 -0.03", "As16 -2.101 -0.678 3.465 -0.67 -0.03", "Ga17 -0.740 -4.914 2.108 +0.66 -0.11", "Ga18 -0.740 -2.108 4.915 +0.66 -0.11", "Ga19 2.108 0.741 4.914 +0.66 -0.11", "Ga20 2.108 -4.914 -0.740 +0.66 -0.11", "Ga21 4.915 0.741 2.108 +0.66 -0.11", "Ga22 -3.569 -2.116 -3.569 +0.68 +0.15", "Ga23 2.116 3.569 -3.569 +0.68 +0.15", "Ga24 -3.569 3.570 2.116 +0.68 +0.15"]}, "references": {"C_As(-1)": "One C lies on a 4-fold site of As, with 4 Ga at 2.05 Å.", "Li_Ga(-2)": "One Li lies on a 4-fold site of Ga, with 4 As at 2.42 Å."}, "primitive_cell_Å": ["2.8340 -2.8341 0.0000", "-2.8340 0.0000 -2.8340", "2.8340 2.8341 0.0000"], "supercell_matrix": [[3, 6, 3], [3, 0, 3], [3, 0, -3]], "nearest_image_Å": 17}, "run_times": ["r²SCAN relaxation in VASP, with core levels and a triplet's single point, 3 runs (216 to 217 atoms): 997 to 1,471 s each on 16 vCPUs (AMD EPYC, Intel Xeon).", "r²SCAN relaxation of the perfect cell in VASP, with core levels (216 atoms): 655 s on 16 vCPUs (AMD EPYC).", "r²SCAN single point in VASP, and its Bader charges in critic2, 4 runs (216 to 217 atoms): 688 to 1,139 s each on 16 vCPUs (AMD EPYC, Intel Xeon).", "r²SCAN single points without a core hole and with each, in VASP, from a semilocal warm-up, 6 runs (216 to 217 atoms): 730 to 1,944 s each on 16 vCPUs (AMD EPYC, Intel Xeon).", "HSE06 single point without a core hole, in VASP, from a semilocal warm-up, 6 runs (216 to 217 atoms): 1,531 to 3,132 s each on 16 vCPUs (AMD EPYC, Intel Xeon).", "HSE06 single point with a core hole, in VASP, from a semilocal warm-up, 7 runs (216 to 217 atoms): 1,578 to 2,380 s each on 16 vCPUs (AMD EPYC, Intel Xeon).", "PBEsol single points without a core hole and with each, in VASP, from a semilocal warm-up, 6 runs (216 to 217 atoms): 564 to 839 s each on 16 vCPUs (AMD EPYC, Intel Xeon).", "PBEsol single point without a core hole, in VASP, from a semilocal warm-up (216 atoms): 140 s on 16 vCPUs (Intel Xeon)."]}